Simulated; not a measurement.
{"material": "amorphous SiO₂/largely crystalline HfO₂ with an oxide layer of 75% B and 25% Pm", "family": "dipole layers between amorphous silica and largely crystalline hafnia", "design": {"dopant": "B", "codopant": "Pm", "share": 25}, "added_cations_1e14_per_cm2": {"B": 5.44, "Pm": 1.81}, "method": "Learned potentials made this structure. NEP89 quenched the two films, and PET-MAD relaxed them, and then, with every mass set to 25 u, melted the middle of the stack at 5000 K, held it at 3200 K for 4.5 ps, cooled it to 1400 K in 9 ps and then to 100 K, and relaxed it. r²SCAN in our DFT code at 500 eV (PAW, Γ point, dipole correction) then relaxed it for up to 12 steps, towards 0.12 eV/Å. Atoms tagged 0 stayed where the potentials put them, and those tagged 2 moved as one body. The undoped stacks' and crystalline oxides' values were calculated beforehand in our DFT code, with the same PAW files. A threshold shift is the vacuum step of a blank, which is the same stack with a layer of HfO₂, less this stack's. The learned potential is poor for open 4f shells, so it melted La in place of Pm, and only the DFT relaxation tells the two apart. There Pm is trivalent, with its 4f electrons held in the core, so their levels are left out of the gap.", "check_against_measurements": "This method missed its check: for six elements, differences between mean shifts were 0.32 V off, where 0.25 was allowed and predicting no change gives 0.44. That supports a large change's direction, and not its size. The other quantities are unchecked. No measured shift was compared for B. No measured shift was compared for Pm.", "limits": "There is no silicon channel, gate metal or fixed charge, and the layer was put at the interface by hand. The potentials have no explicit long-range electrostatics. PET-MAD's energies favour large dipoles more than r²SCAN's do, so it probably exaggerates differences between layers. The slab's free faces can set its gap. The melt's height is fixed by an assumed volume for each oxide, which the added thickness mostly repeats.", "note": "This is one small glass. Its step scatters from glass to glass by 0.6 to 1.2 V, depending on the layer, so only the mean of many is a prediction. A state's shares are as our DFT code divides it among the atoms, and another division would give other shares.", "caution": "Some of these results are doubtful; see the notes after them.", "zero_of_the_shifts": "The blank only adds HfO₂ to HfO₂, which should shift nothing, yet its vacuum step lies 0.26 ± 0.05 V from that of the stack with no layer, for an unknown cause. So the zero of these shifts is unsure by about that much, and those from the blank were mostly more negative than the measured ones.", "threshold_shift_of_all_cells_V": {"mean": -0.311, "standard_error": 0.077, "cells": 128, "mean_from_the_stack_with_no_layer": -0.047}, "r2SCAN": {"vacuum_step_hafnia_less_silica_eV": -1.203, "slab_gap_eV": 4.059, "highest_filled_state_shares": {"O": 0.95, "Si": 0.0, "Hf": 0.02, "B": 0.02, "Pm": 0.01}, "lowest_empty_state_shares": {"O": 0.39, "Si": 0.0, "Hf": 0.61, "B": 0.0, "Pm": 0.0}, "threshold_shift_V": -0.724, "largest_force_left_eV_per_angstrom": 0.082, "dopants": {"B": {"effective_coordination_number": 2.8, "oxygen_bond_angstrom": 1.355, "share_of_its_oxygens_on_Si": 0.24, "share_of_its_oxygens_on_Hf": 0.71}, "Pm": {"effective_coordination_number": 4.68, "oxygen_bond_angstrom": 2.331, "share_of_its_oxygens_on_Si": 0.2, "share_of_its_oxygens_on_Hf": 0.7}}, "Si_O_Si_bridges": 45, "oxygens_on_one_Si": 6, "O_O_bonds": 0}, "structure_from_the_learned_potentials": {"cell_angstrom": [10.5, 10.5, 29.0], "elements": "O O O O Si O O Si Si Si O O Si O O O O Si Si O O O O O Si Si O Si O O O O O Si Si Si O Si Si Si Si O O O O O O Si O O O O O O O O O O Si Si Si O O Si O O Si O O O Si O O O O O Hf O O Hf O O O O Hf O O O O O O O Hf O Hf O Hf O O Hf O O Hf Hf Hf Hf O Hf Hf O O Hf O O Hf O O O O O O Hf Hf O Hf O O O O O Hf Hf Hf O O Hf O Hf O O Hf O O O O B Pm O B O B O B O B O Pm B O O O O O O", "tags": "10110100000110001001000101100101011111111000110110010101111011101001000121111222212212211111221112221112111221121212212121112112121222221221122211111111111111111111", "positions_angstrom": [[2.671, 7.914, 10.047], [8.428, 9.501, 7.59], [1.286, 2.478, 9.73], [1.769, 7.963, 12.554], [6.46, 1.243, 6.114], [8.902, 6.159, 11.586], [7.334, 5.438, 5.831], [0.918, 10.482, 6.628], [5.293, 10.36, 8.359], [8.407, 6.592, 6.289], [3.147, 2.494, 6.197], [0.11, 6.188, 13.54], [7.871, 7.468, 11.347], [2.041, 4.934, 6.167], [6.105, 4.55, 8.081], [6.341, 0.931, 7.706], [5.036, 0.042, 9.92], [0.314, 2.493, 8.441], [7.405, 8.448, 8.286], [3.583, 9.782, 12.186], [0.814, 1.424, 7.351], [8.409, 8.034, 5.459], [5.873, 8.886, 7.897], [4.697, 5.254, 10.272], [0.693, 5.272, 7.035], [5.743, 1.36, 10.584], [9.227, 4.408, 16.04], [3.574, 0.929, 6.242], [9.287, 2.164, 8.834], [5.831, 6.079, 18.025], [3.861, 0.274, 7.718], [5.527, 1.2, 12.185], [2.281, 0.068, 5.73], [0.456, 9.56, 9.409], [3.054, 8.377, 11.614], [1.434, 6.382, 12.608], [4.821, 5.014, 12.938], [1.36, 6.926, 9.729], [8.798, 1.215, 10.057], [9.282, 5.388, 12.963], [3.973, 0.823, 12.602], [7.872, 6.982, 7.781], [10.147, 10.115, 5.68], [5.003, 0.852, 5.444], [8.278, 8.551, 12.442], [0.17, 8.034, 9.872], [0.218, 3.897, 7.7], [10.031, 2.332, 12.644], [5.276, 2.75, 9.884], [9.927, 5.966, 6.264], [1.153, 6.205, 8.263], [6.523, 6.606, 11.613], [7.592, 0.254, 5.454], [1.572, 10.413, 10.267], [3.555, 4.084, 8.208], [7.236, 1.051, 10.102], [4.147, 7.272, 11.992], [9.94, 3.926, 12.673], [1.761, 1.422, 10.865], [6.264, 4.364, 6.449], [5.067, 6.01, 11.655], [9.606, 10.348, 9.806], [1.326, 5.902, 11.033], [4.898, 4.13, 9.121], [9.015, 1.8, 11.541], [6.743, 2.852, 5.999], [3.355, 4.049, 6.582], [0.947, 1.706, 12.232], [0.94, 9.397, 7.832], [4.732, 4.597, 5.894], [8.635, 9.6, 5.981], [7.625, 8.227, 9.898], [4.552, 9.566, 21.741], [2.174, 9.847, 15.582], [5.608, 3.472, 18.576], [3.254, 0.831, 19.903], [9.398, 4.284, 18.053], [7.321, 0.819, 23.5], [2.023, 9.564, 21.534], [0.781, 2.566, 23.123], [7.32, 7.822, 23.512], [8.498, 7.843, 19.93], [7.32, 4.315, 23.507], [4.877, 4.32, 23.549], [2.828, 1.2, 16.005], [4.877, 7.814, 23.552], [4.556, 2.568, 21.736], [6.005, 7.952, 19.636], [8.369, 0.822, 19.92], [8.193, 4.35, 19.817], [2.865, 4.343, 19.862], [0.598, 5.519, 18.017], [6.026, 2.567, 23.129], [9.799, 9.565, 21.743], [5.011, 4.53, 17.037], [0.34, 2.942, 18.679], [7.05, 2.482, 19.439], [4.879, 0.818, 23.552], [7.272, 6.075, 21.551], [6.024, 9.566, 23.132], [9.075, 7.933, 15.858], [3.352, 7.77, 19.841], [9.934, 1.0, 18.283], [0.776, 6.067, 23.125], [2.293, 2.488, 19.125], [1.979, 9.73, 19.392], [0.843, 7.96, 19.173], [3.438, 7.816, 22.02], [6.02, 6.067, 23.132], [1.181, 7.814, 16.447], [8.123, 5.23, 14.09], [8.685, 7.818, 22.034], [3.062, 3.174, 17.262], [7.27, 9.568, 21.547], [7.233, 6.307, 19.481], [4.555, 6.068, 21.732], [10.133, 4.32, 23.554], [4.578, 0.841, 16.964], [2.074, 7.82, 23.498], [0.471, 0.387, 19.838], [9.801, 6.07, 21.739], [2.069, 6.194, 19.323], [7.359, 9.539, 19.372], [8.979, 9.579, 18.074], [3.441, 4.318, 22.017], [1.687, 0.835, 17.781], [6.018, 0.767, 18.95], [2.027, 2.569, 21.534], [8.601, 6.194, 18.011], [2.074, 4.313, 23.492], [4.61, 7.747, 18.1], [3.443, 0.817, 22.018], [8.689, 4.318, 22.032], [10.134, 0.818, 23.552], [9.803, 2.57, 21.74], [0.779, 9.564, 23.124], [9.922, 0.836, 16.206], [8.691, 0.818, 22.029], [2.074, 0.814, 23.488], [5.884, 9.431, 17.673], [9.905, 7.736, 17.617], [2.025, 6.073, 21.539], [10.132, 7.815, 23.556], [7.276, 2.572, 21.545], [3.333, 6.005, 17.689], [3.824, 5.066, 13.853], [8.715, 9.462, 14.44], [4.836, 7.651, 15.936], [8.01, 4.716, 15.396], [3.597, 1.236, 14.095], [10.424, 1.677, 15.277], [1.099, 2.394, 15.395], [5.414, 0.239, 17.8], [8.397, 2.468, 17.962], [5.607, 8.475, 15.352], [3.931, 4.681, 15.153], [1.644, 4.89, 15.954], [2.083, 8.841, 16.481], [6.362, 9.264, 14.742], [2.944, 8.937, 17.616], [2.507, 5.492, 13.513], [6.793, 4.508, 15.99], [9.668, 1.667, 14.085], [3.248, 1.682, 11.386]]}, "structure_after_r2SCAN": {"cell_angstrom": [10.5, 10.5, 29.0], "elements": "O O O O Si O O Si Si Si O O Si O O O O Si Si O O O O O Si Si O Si O O O O O Si Si Si O Si Si Si Si O O O O O O Si O O O O O O O O O O Si Si Si O O Si O O Si O O O Si O O O O O Hf O O Hf O O O O Hf O O O O O O O Hf O Hf O Hf O O Hf O O Hf Hf Hf Hf O Hf Hf O O Hf O O Hf O O O O O O Hf Hf O Hf O O O O O Hf Hf Hf O O Hf O Hf O O Hf O O O O B Pm O B O B O B O B O Pm B O O O O O O", "tags": "10110100000110001001000101100101011111111000110110010101111011101001000121111222212212211111221112221112111221121212212121112112121222221221122211111111111111111111", "positions_angstrom": [[2.704, 7.894, 10.026], [8.428, 9.501, 7.59], [1.293, 2.495, 9.716], [1.829, 7.902, 12.531], [6.46, 1.243, 6.114], [8.99, 6.232, 11.467], [7.334, 5.438, 5.831], [0.918, 10.482, 6.628], [5.293, 10.36, 8.359], [8.407, 6.592, 6.289], [3.147, 2.494, 6.197], [0.134, 6.097, 13.473], [7.923, 7.508, 11.308], [2.041, 4.934, 6.167], [6.105, 4.55, 8.081], [6.341, 0.931, 7.706], [5.001, 0.047, 9.91], [0.314, 2.493, 8.441], [7.405, 8.448, 8.286], [3.579, 9.784, 12.134], [0.814, 1.424, 7.351], [8.409, 8.034, 5.459], [5.873, 8.886, 7.897], [4.721, 5.305, 10.214], [0.693, 5.272, 7.035], [5.763, 1.349, 10.54], [9.208, 4.186, 15.658], [3.574, 0.929, 6.242], [9.287, 2.164, 8.834], [5.804, 5.938, 17.603], [3.861, 0.274, 7.718], [5.549, 1.194, 12.136], [2.281, 0.068, 5.73], [0.471, 9.549, 9.402], [3.094, 8.355, 11.588], [1.457, 6.333, 12.559], [4.859, 4.983, 12.812], [1.384, 6.92, 9.715], [8.775, 1.172, 9.994], [9.314, 5.374, 12.802], [3.988, 0.822, 12.498], [7.872, 6.982, 7.781], [10.147, 10.115, 5.68], [5.003, 0.852, 5.444], [8.323, 8.612, 12.377], [0.201, 8.03, 9.88], [0.218, 3.897, 7.7], [9.983, 2.334, 12.504], [5.308, 2.761, 9.883], [9.927, 5.966, 6.264], [1.153, 6.205, 8.263], [6.603, 6.601, 11.581], [7.592, 0.254, 5.454], [1.597, 10.408, 10.225], [3.555, 4.084, 8.208], [7.221, 0.948, 10.027], [4.245, 7.312, 11.961], [9.974, 3.926, 12.454], [1.76, 1.412, 10.821], [6.264, 4.364, 6.449], [5.134, 6.037, 11.593], [9.62, 10.329, 9.793], [1.353, 5.869, 10.985], [4.898, 4.13, 9.121], [8.927, 1.816, 11.449], [6.743, 2.852, 5.999], [3.355, 4.049, 6.582], [0.893, 1.649, 12.164], [0.94, 9.397, 7.832], [4.732, 4.597, 5.894], [8.635, 9.6, 5.981], [7.63, 8.272, 9.882], [4.516, 9.382, 21.34], [2.201, 9.721, 15.194], [5.574, 3.331, 18.282], [3.243, 0.627, 19.513], [9.35, 4.118, 17.656], [7.285, 0.636, 23.099], [1.987, 9.38, 21.133], [0.745, 2.382, 22.722], [7.284, 7.638, 23.111], [8.451, 7.651, 19.54], [7.284, 4.131, 23.106], [4.841, 4.136, 23.148], [2.781, 1.062, 15.764], [4.841, 7.63, 23.15], [4.52, 2.384, 21.334], [5.969, 7.774, 19.236], [8.352, 0.643, 19.539], [8.165, 4.178, 19.42], [2.78, 4.155, 19.486], [0.566, 5.358, 17.598], [5.99, 2.383, 22.728], [9.763, 9.382, 21.342], [5.001, 4.348, 16.717], [0.279, 2.79, 18.27], [7.024, 2.304, 19.06], [4.843, 0.635, 23.15], [7.236, 5.891, 21.15], [5.988, 9.382, 22.731], [8.917, 7.916, 15.511], [3.312, 7.586, 19.443], [9.886, 0.835, 17.964], [0.739, 5.883, 22.724], [2.167, 2.268, 18.865], [1.911, 9.55, 19.015], [0.789, 7.808, 18.792], [3.402, 7.632, 21.619], [5.984, 5.883, 22.731], [1.109, 7.736, 16.056], [8.072, 5.156, 13.823], [8.649, 7.634, 21.633], [2.966, 2.961, 16.972], [7.234, 9.384, 21.146], [7.201, 6.127, 19.072], [4.518, 5.885, 21.331], [10.097, 4.136, 23.153], [4.557, 0.686, 16.636], [2.038, 7.636, 23.097], [0.514, 0.388, 19.551], [9.765, 5.886, 21.338], [2.018, 6.021, 18.923], [7.333, 9.35, 18.988], [8.981, 9.417, 17.745], [3.404, 4.134, 21.616], [1.585, 0.595, 17.448], [6.008, 0.586, 18.588], [1.991, 2.385, 21.133], [8.561, 6.026, 17.595], [2.038, 4.13, 23.09], [4.565, 7.583, 17.71], [3.406, 0.633, 21.617], [8.652, 4.135, 21.631], [10.098, 0.634, 23.151], [9.767, 2.386, 21.339], [0.743, 9.38, 22.723], [9.872, 0.622, 15.881], [8.655, 0.634, 21.628], [2.038, 0.631, 23.087], [5.873, 9.263, 17.282], [9.867, 7.578, 17.164], [1.988, 5.889, 21.138], [10.096, 7.631, 23.155], [7.24, 2.388, 21.144], [3.294, 5.816, 17.313], [3.834, 4.935, 13.678], [8.431, 9.595, 14.32], [4.744, 7.521, 15.525], [7.98, 4.538, 15.073], [3.594, 1.308, 13.95], [10.338, 1.565, 15.033], [1.007, 2.275, 15.16], [5.397, 0.066, 17.445], [8.348, 2.288, 17.574], [5.441, 8.419, 14.961], [3.912, 4.39, 14.914], [1.683, 4.558, 15.707], [2.053, 8.719, 16.085], [6.139, 9.287, 14.385], [2.909, 8.772, 17.235], [2.525, 5.399, 13.407], [6.782, 4.285, 15.683], [9.51, 1.684, 13.914], [3.246, 1.696, 11.318]]}, "notes_on_the_results": {"known_limit": "Where our DFT code holds a lanthanide's 4f shell in the core, it uses pslibrary's PAW files with an added f projector. That projector was set by agreement with VASP, so a repeat in VASP isn't wholly independent. "}, "run_times": ["melt and quench of 2 cells with the learned potential PET-MAD, 64 runs (164 atoms): 3,337 to 7,454 s each on 4 vCPUs (AMD EPYC).", "r²SCAN relaxation in our DFT code, 128 runs (164 atoms): 127 to 736 s each on 16 vCPUs (AMD EPYC, Intel Xeon).", "HSE06 single point in our DFT code, 4 runs (164 atoms): 388 to 731 s each on 16 vCPUs (AMD EPYC, Intel Xeon)."]}